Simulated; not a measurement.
{"formula": "Ni2Ga2Si", "space_group": "P-3m1", "property": "relaxed structure and formation energy", "method": {"name": "r²SCAN", "program": "dft", "known_error": "On alloys and other crystals with few anions or none in our tests, it missed measured formation enthalpies by 0.05 eV per atom and volumes by 1.5% on average. Its competing phases and elements may have used any of our builds. Put on one zero, their energies agreed within 0.13 meV per atom in nine of ten, but about one magnetic run in fifty ended in another state."}, "notes": ["A learned potential took the relaxation's first steps, and DFT finished it. No distortion of lower symmetry was looked for, except any that an order of spins or orbitals brings, so the crystal may be unstable against one.", "The hull is built from a list of measured and predicted phases of these elements, in the same method. Most of those were relaxed by a learned potential and then loosely by DFT, which in a few left the potential's cell as it was.", "In our tests the cohesive energies of 22 transition metals missed by 0.4 eV per atom on average, and a compound carries its elements' errors in proportion.", "The states at the Fermi level are averaged over about 0.1 eV.", "The formation energy is relative to ferromagnetic fcc Ni, α-Ga and diamond Si.", "Our list of phases has no other structure of this formula, so none was compared."], "structure": {"cell": {"a": 3.92, "c": 4.888}, "sites": [["Ni", "2d", "1/3", "2/3", 0.1392], ["Ga", "2d", "1/3", "2/3", 0.6381], ["Si", "1a", 0, 0, 0]], "relaxed_in": "r²SCAN", "before_relaxation": {"source": "a calculated one from the Alexandria database", "space_group": "P-3m1", "cell": {"a": 3.964, "c": 4.963}, "sites": [["Ni", "2d", "1/3", "2/3", 0.1378], ["Ga", "2d", "1/3", "2/3", 0.6365], ["Si", "1a", 0, 0, 0]]}}, "values": {"formation_energy_eV_per_atom": -0.404, "energy_above_hull_meV_per_atom": 22, "cohesive_energy_eV_per_atom": 4.33, "band_gap_eV": 0.0, "states_at_fermi_level_per_eV_per_atom": 0.24, "unenhanced_sommerfeld_coefficient_mJ_per_K2_per_mol_of_atoms": 0.56, "density_g_per_cm3": 7.27, "volume_Å3_per_atom": 13.01, "magnetic_order": "none", "dimensions_of_bonding": 3, "is_polar": false, "nearest_neighbours_Å": {"Ni–Si": 2.36, "Ni–Ga": 2.44}, "neighbours": {"Ni": "3 Si at 2.36 Å, 5 Ga (1 at 2.44, 1 at 2.45 and 3 at 2.51 Å) and 3 Ni at 2.64 Å", "Ga": "5 Ni (1 at 2.44, 1 at 2.45 and 3 at 2.51 Å), 3 Ga at 2.64 Å and 3 Si at 2.87 Å", "Si": "6 Ni at 2.36 Å and 6 Ga at 2.87 Å"}, "shortest_distances_of_other_pairs_Å": {"Si–Si": 3.92}, "lowest_mixture_of_other_formulas": [{"formula": "Ni6Ga8Si", "space_group": "R-3", "share_of_atoms": 0.692, "formation_energy_eV_per_atom": -0.429, "structure_is_by_analogy": true}, {"formula": "Ni2GaSi3", "space_group": "P-4m2", "share_of_atoms": 0.185, "formation_energy_eV_per_atom": -0.38, "structure_is_from": "our own calculations"}, {"formula": "NiSi", "space_group": "Pnma", "share_of_atoms": 0.123, "formation_energy_eV_per_atom": -0.475, "structure_is_from": "the Materials Project"}], "energy_above_that_mixture_meV_per_atom": 22}, "notes_on_the_results": {"notes": ["The relaxed crystal is itself among the listed phases, one from Alexandria.", "No lower state came from starting with parallel spins."]}, "run_times": {"relaxation_and_ground_state": ["The learned potential PET-OMat, first guess at the structure, which DFT may not use (5 atoms): 12 s on 4 vCPUs (AMD EPYC).", "r²SCAN single point, 5 runs (5 atoms): from 5 s (486 k-points, light settings) to 9 s (1,690 k-points) on 4 vCPUs (AMD EPYC), summing to 35 s.", "r²SCAN relaxation (5 atoms, 800 k-points, 6 steps): 11 s on 4 vCPUs (AMD EPYC).", "r²SCAN relaxation (5 atoms, 1,690 k-points, 5 steps): 7 s on 16 vCPUs (AMD EPYC).", "r²SCAN single point with band energies (5 atoms, 800 k-points, bands at 394 k-points): 13 s on 4 vCPUs (AMD EPYC).", "Together these used 6.6 vCPU-minutes."]}}